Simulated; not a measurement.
{"formula": "ZnGeSe2", "space_group": "P3m1", "property": "second-order optical susceptibility", "method": {"name": "r²SCAN perturbation theory to third order, for the electrons at low frequency with the ions held, on the structure from r²SCAN+rVV10", "program": "The DFT code, with our own scripts for the figures over directions", "known_error": "In our tests on CdTe, ZnGeP₂, GaAs and ZnO, whose gaps in r²SCAN are under 1.5 eV, the largest entries were 1.2, 1.2, 1.35 and 3.2 times those measured with infrared light (ZnO's by Zu et al., arXiv:2304.14532), and a smaller entry was far rougher."}, "notes": ["The response has local fields but no excitons, and keeps r²SCAN's own gap, which is about 1.4 eV on its k-mesh, though a mesh can miss the band edges.", "d is half of χ⁽²⁾, in Voigt's notation with x along a and z along c. Symmetry, and Kleinman's at low frequency, gives the entries that aren't listed, and all change sign in the inverted crystal.", "A powder's d is Kurtz and Perry's root mean square over orientations, which ignores phase matching. The largest d is a size, without its sign.", "The remaining notes are on the crystal's structure and ground state.", "The gap in r²SCAN+rVV10 is typically 20 to 30% too narrow, by our tests."], "structure": {"cell": {"a": 3.956, "c": 6.824}, "sites": [["Zn", "1a", 0, 0, 0], ["Ge", "1b", "1/3", "2/3", 0.4452], ["Se", "1a", 0, 0, 0.6378], ["Se", "1c", "2/3", "1/3", 0.1261]], "relaxed_in": "r²SCAN+rVV10", "starting_structure": "a calculated one from the Alexandria database"}, "values": {"powder_d_pm_per_V": 91.4, "largest_d_with_pump_and_harmonic_polarised_alike_pm_per_V": 121, "light_polarised_for_that_d": "at θ = 52° from z and φ = 30° from x", "d_pm_per_V": {"d33": -95.5, "d31": -61.4, "d22": 58.4}, "refractive_indices_for_light_polarised": {"across c": 3.337, "along c": 3.098}, "miller_ratio_pm_per_V": 0.103}, "ground_state": {"method": "r²SCAN+rVV10", "program": "dft", "energy_above_hull_meV_per_atom": 82, "magnetic_order": "none"}, "notes_on_the_results": {"notes": ["Miller's ratio is the powder's d over the cube of the mean linear susceptibility. The run bounds its own numerical error at 0.08 pm/V in an entry of d."]}, "run_times": {"this_property": ["r²SCAN DFPT Raman tensors and χ⁽²⁾ with their ground state (4 atoms, 144 k-points, 1,008-point k-mesh for the density and further k-points of its own for the field's response): 1.7 min on 16 vCPUs (Intel Xeon)."]}}